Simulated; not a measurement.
{"formula": "NbVSi2As2", "space_group": "P4mm", "property": "orbital make-up of the electronic states", "method": {"name": "r²SCAN, with Löwdin's projections of the states", "program": "our DFT code", "known_error": "In our tests on 61 crystals, our DFT code and VASP agreed within 0.05 eV on a centre and 1 point on a share nine times in ten, but another choice of orbitals often changes a share by 10 to 60% of itself, and typically moves a centre by 0.1 eV, or by 0.3 for an early metal's d and 0.7 for a metal's p."}, "notes": ["Our DFT code projects the states on free atoms' orbitals, made orthogonal by Löwdin's method, and our own script averages over energy, so counts and shares are approximate.", "A shell's centre is the mean energy of the middle 80% of its filled states, over all its element's atoms, and its marks are the means around their 10% and 90% points. Its count includes its share of the bonds, so a formally empty shell has one too.", "Energies are from the Fermi level, and states are counted down to −17 eV. A shell may have gaps between its marks, so its centre is a mean and needn't be a level. Weight in a distant band can pull a mark far out, and the centre too.", "Densities of states are of both spins, and are converged to about 5%, except beside narrow peaks and in dips. Those at the Fermi level are averaged over about 0.1 eV, so beside a steep edge they take in its tail.", "The rest of the states lies in shells that aren't named, such as most elements' outer s, or in no orbital, as between the atoms. Most metals' empty p shells aren't projected on, so their neighbours' counts and shares take in part of that weight."], "structure": {"cell": {"a": 3.449, "c": 7.687}, "sites": [["Nb", "1a", 0, 0, 0], ["V", "1b", 0.5, 0.5, 0.4927], ["Si", "2c", 0.5, 0, 0.7363], ["As", "1a", 0, 0, 0.3688], ["As", "1b", 0.5, 0.5, 0.142]], "relaxed_in": "r²SCAN", "starting_structure": "a calculated one from the Open Quantum Materials Database"}, "values": {"filled_shells": {"Nb 4d": {"electrons_per_atom": 4.5, "centre_eV": -3.06, "lower_mark_eV": -8.1, "upper_mark_eV": -0.9}, "V 3d": {"electrons_per_atom": 4.1, "centre_eV": -2.24, "lower_mark_eV": -5.7, "upper_mark_eV": -0.6}, "Si 3p": {"electrons_per_atom": 2.8, "centre_eV": null, "lower_mark_eV": null, "upper_mark_eV": -1.9}, "As 4s": {"electrons_per_atom": 1.6, "centre_eV": -11.44, "lower_mark_eV": -13.4, "upper_mark_eV": -7.1}, "As 4p": {"electrons_per_atom": 3.4, "centre_eV": -3.82, "lower_mark_eV": -7.1, "upper_mark_eV": -1.7}}, "states_at_the_fermi_level_per_eV_per_atom": 0.19, "mean_states_per_eV_per_atom_in_ranges_from_the_fermi_level": {"−1.5 to 0 eV": 0.33, "−0.3 to 0 eV": 0.21, "0 to 0.3 eV": 0.24, "0 to 1.5 eV": 0.54}, "shares_at_the_fermi_level_percent": {"V 3d": 42, "Nb 4d": 26, "As 4p": 17, "Si 3p": 6, "As 4s": 3, "the rest": 7}, "states_at_the_fermi_level_per_eV_per_atom_of_its_element": {"Nb 4d": 0.3, "V 3d": 0.48, "Si 3p": 0.033, "As 4s": 0.019, "As 4p": 0.096}}, "ground_state": {"method": "r²SCAN", "program": "our DFT code", "energy_above_hull_meV_per_atom": 18, "magnetic_order": "none"}, "notes_on_the_results": {"notes": ["Part of Si 3p lies far down, among the s bands, which pull its lower mark down to −10.2 eV, and can pull its centre too, which comes out at −4.71 eV, so neither is given as a value.", "Within 1.5 eV of the Fermi level the density of states, per eV and atom and averaged over about 0.1 eV, is highest (1.06) at +1.15 eV. Within 1.5 eV of the Fermi level it is lowest (0.17) at −0.05 eV."]}, "run_times": {"this_property": ["Our DFT code, r²SCAN single point with density of states (6 atoms, 500 k-points, 3,249-point k-mesh for the density of states): 40 s on 4 vCPUs (AMD EPYC)."]}}